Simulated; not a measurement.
{"series": "CCHCH2CC*, on the clean faces of conductors", "what_changes": "the face", "about": "These values are gathered from the members' own records, and the series may have further members that aren't given here. A pair of members is compared in the methods that have both. The methods disagree on it if two put it in opposite orders, each by more than any stated margin, and it's otherwise too close to tell if one is within that margin. Signs are counted likewise. A percentage is null where the mean size is within the margin. Agreement between methods doesn't show that they're right.", "quantities": [{"quantity": "the energy of 5 CH4(g) → CCHCH2CC* + 8.5 H2(g), in eV", "methods_and_checks": ["Plane-wave PAW DFT. rev-vdW-DF2 made the structures and vibrations, from starts that learned potentials proposed, and r²SCAN+rVV10, optB88-vdW and RPBE are single points on those structures. optB88-vdW is close kin to rev-vdW-DF2, so their agreement shows little, and RPBE has no dispersion, so it binds large fragments too weakly. A star marks what is adsorbed. Each fragment is alone in its cell on a clean face, where a film that grows is crowded and rough. Energies are electronic, with no zero-point energy unless they say so. Against 9 binding energies of H, O and small molecules on Ru, Rh and Ir, derived from measurements, the mean absolute error was 0.33 eV (29% of the mean size) in rev-vdW-DF2, 0.49 (43%) in r²SCAN+rVV10, 0.33 (29%) in optB88-vdW and 0.29 (25%) in RPBE. In rev-vdW-DF2, all of them were too strong. RPBE's error is mostly that of NH₃ and two alkanes, which it binds too weakly or not at all. In rev-vdW-DF2, 7 differences between them of over 0.2 eV (0.61 on average) were 25% off, and 100% had the right sign. So rev-vdW-DF2 missed our pass mark (0.2 eV and 25%, with differences under 50% off and 85% right in sign). Trends between faces are barely tested. No measured case had a halogen, a precursor or a large ligand, or was on Mo or a compound."], "members": [{"member": "Ir(111)", "rev-vdW-DF2": 5.09, "r²SCAN+rVV10": 5.47, "optB88-vdW": 5.3, "RPBE": 6.83}, {"member": "Ru(0001)", "rev-vdW-DF2": 4.66, "r²SCAN+rVV10": 5.19, "optB88-vdW": 4.83, "RPBE": 6.4}], "agreement": {"margin": 0.05, "all methods but RPBE": {"on_each_member's_sign": {"agree": 2, "disagree": 0}, "on_each_pair's_order": {"agree": 1, "disagree": 0}}, "all methods": {"on_each_member's_sign": {"agree": 2, "disagree": 0}, "on_each_pair's_order": {"agree": 1, "disagree": 0}}, "r²SCAN+rVV10 against rev-vdW-DF2": {"on_each_member's_sign": {"agree": 2, "disagree": 0}, "on_each_pair's_order": {"agree": 1, "disagree": 0}, "mean_difference": 0.455, "mean_absolute_difference_as_percent_of_the_mean_size": 9.3, "mean_absolute_difference_in_changes_between_members_as_percent_of_their_mean_size": 34.9}, "optB88-vdW against rev-vdW-DF2": {"on_each_member's_sign": {"agree": 2, "disagree": 0}, "on_each_pair's_order": {"agree": 1, "disagree": 0}, "mean_difference": 0.19, "mean_absolute_difference_as_percent_of_the_mean_size": 3.9, "mean_absolute_difference_in_changes_between_members_as_percent_of_their_mean_size": 9.3}, "RPBE against rev-vdW-DF2": {"on_each_member's_sign": {"agree": 2, "disagree": 0}, "on_each_pair's_order": {"agree": 1, "disagree": 0}, "mean_difference": 1.74, "mean_absolute_difference_as_percent_of_the_mean_size": 35.7, "mean_absolute_difference_in_changes_between_members_as_percent_of_their_mean_size": 0.0}}}]}